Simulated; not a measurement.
{"formula": "Ni(H2PO4)2·2H2O", "space_group": "P2_1/c", "property": "effective masses", "method": {"name": "r²SCAN+U+rVV10 without spin–orbit coupling or phonons, as the bare bands' conductivity masses, averaged over each edge's carriers at 300 K", "program": "The DFT code and BoltzTraP2 26.3.1"}, "notes": ["The layers lie in the bc plane.", "A carrier's mass is the harmonic mean over directions.", "The distance to the next band is the least at one k-point, among the states within 0.1 eV of the edge.", "The moments are held in their order, which a real crystal may have lost at 300 K. Another order, even of nearly the same energy, can halve or double a heavy mass.", "Values are capped at 50 mₑ. A heavier mass is only rough, and the interpolation's noise can make it far too light.", "These masses can depend strongly on the U, and with the same U two codes differed by a quarter in one of our tests. Real carriers in such a crystal may hop as small polarons, which are left out.", "Coordinates of k are in the reciprocal axes of the conventional cell.", "The remaining notes are on the crystal's structure and ground state.", "In our tests on oxides of divalent Mn or Ni, the gap in r²SCAN with a U was mostly too narrow, by up to 1.8 eV.", "r²SCAN+U+rVV10 can choose the wrong magnetic order, or give one to a crystal that really has none."], "caution": "Some of these results are doubtful; see the notes after them.", "structure": {"cell": {"a": 5.211, "b": 9.792, "c": 8.569, "beta": 124.29}, "sites": [["Ni", "2a", 0, 0, 0], ["H", "4e", 0.1199, 0.2209, 0.5095], ["H", "4e", 0.4126, 0.5755, 0.3393], ["H", "4e", 0.4244, 0.0487, 0.7323], ["H", "4e", 0.4641, 0.611, 0.1017], ["P", "4e", 0.0986, 0.7156, 0.8387], ["O", "4e", 0.0127, 0.1678, 0.8578], ["O", "4e", 0.1325, 0.6306, 0.3631], ["O", "4e", 0.1393, 0.1651, 0.6154], ["O", "4e", 0.4167, 0.6431, 0.9777], ["O", "4e", 0.462, 0.0363, 0.2047]], "relaxed_in": "r²SCAN+U+rVV10 (U = 2.4 eV on Ni)", "starting_structure": "a calculated one from the Materials Project"}, "values": {"electron_mass_mₑ": "over 50", "electron_masses_by_direction_mₑ": {"along b": 45, "at 11° from c": "over 50", "at 11° from the normal to the bc plane": "over 50"}, "electron_mass_within_layers_mₑ": "over 50", "electron_density_of_states_mass_mₑ": 19, "effective_density_of_conduction_states_at_300_K_per_cm3": 2.1e+21, "conduction_bottom_at": "zone-boundary point k = (0.5, 0.5, −0.5)", "distance_to_the_next_conduction_band_of_its_spin_eV": 0.08, "hole_mass_mₑ": 4.2, "hole_masses_by_direction_mₑ": {"along b": 2.7, "at 2° from c": 3.6, "at 2° from the normal to the bc plane": 16}, "hole_mass_within_layers_mₑ": 3.1, "hole_density_of_states_mass_mₑ": 5.7, "effective_density_of_valence_states_at_300_K_per_cm3": 3.4e+20, "valence_top_at": "zone-boundary point k = (0.5, 0, 0)", "distance_to_the_next_valence_band_of_its_spin_eV": 0.07}, "ground_state": {"method": "r²SCAN+U+rVV10", "program": "dft", "energy_above_hull_meV_per_atom": 0, "magnetic_order": "antiferromagnetic"}, "notes_on_the_results": {"notes": ["Electrons, whose edge lies at the zone-boundary point k = (0.5, 0.5, −0.5): 45.2 mₑ along b, 74 at 11° from c and 320 at 11° from the normal to the bc plane, with a harmonic mean of 78. Within the layers the mass runs from 45.2 mₑ along b to 77 along c, with a harmonic mean of 57, or 47.5 with the heavier counted as 50. Their density-of-states mass, with all bands and valleys, is 19.3 mₑ. At the edge's own wavevector, the next band of its spin lies 0.14 eV higher. Among the states within 0.1 eV of the edge, that vertical distance falls to about 0.08 eV."], "on_the_method": {"known_error": "We have no test on magnets or on bands as narrow as its electrons' and holes', whose masses depend strongly on the functional and the U, and whose real carriers often hop as small polarons."}}, "run_times": {"this_property": ["r²SCAN+U+rVV10 single point with band energies, 5 runs (42 atoms, 108 k-points, spin-polarised): from 49 s (bands at 74 k-points) to 2.2 min (bands at 297 k-points) on 16 vCPUs (AMD EPYC), summing to 7.9 min.", "BoltzTraP2, band interpolation and Boltzmann transport (42 atoms, 12 bands, 604 irreducible k-points): 8 s on 4 vCPUs (AMD EPYC).", "Together these used 2.1 vCPU-hours."]}}